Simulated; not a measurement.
{"formula": "C12H12CuN10O2", "space_group": "P2_1/c", "property": "band gap", "method": {"name": "HSE06, without phonons or spin–orbit coupling", "program": "dft", "known_error": "In our tests on nine magnetic oxides of copper, HSE06's gap was always wider than the measured one, by 1.4 eV on average."}, "notes": ["Excitations within a partly filled d shell can absorb light far below this gap.", "Coordinates of k are in the reciprocal axes of the conventional cell.", "The remaining notes are on the crystal's structure and ground state.", "r²SCAN binds monovalent Cu in oxides too weakly against divalent Cu and the metal, by about 0.1 eV for each Cu atom in our test against measurement. So it makes Cu₂O unstable against CuO and Cu, though the real one is stable.", "r²SCAN+rVV10 can choose the wrong magnetic order, or give one to a crystal that really has none."], "caution": "The crystal's structure or ground state is in some doubt; see the notes after the results.", "structure": {"cell": {"a": 7.846, "b": 12.56, "c": 7.289, "beta": 99.82}, "sites": [["Cu", "2a", 0, 0, 0], ["C", "4e", 0.0579, 0.2173, 0.9573], ["C", "4e", 0.2043, 0.1695, 0.8916], ["C", "4e", 0.3179, 0.0081, 0.8188], ["C", "4e", 0.3368, 0.2259, 0.8318], ["C", "4e", 0.4524, 0.0588, 0.7527], ["C", "4e", 0.4633, 0.1691, 0.7616], ["O", "4e", 0.1735, 0.0177, 0.3044], ["N", "4e", 0.0147, 0.1812, 0.4701], ["N", "4e", 0.0621, 0.6539, 0.4897], ["N", "4e", 0.1365, 0.6836, 0.9679], ["N", "4e", 0.1829, 0.7179, 0.4432], ["N", "4e", 0.197, 0.0621, 0.8882], ["H", "4e", 0.113, 0.0676, 0.3752], ["H", "4e", 0.1735, 0.5512, 0.8676], ["H", "4e", 0.3058, 0.5779, 0.3183], ["H", "4e", 0.337, 0.1879, 0.3382], ["H", "4e", 0.4314, 0.7106, 0.7869], ["H", "4e", 0.4504, 0.5122, 0.8002]], "relaxed_in": "r²SCAN+rVV10", "starting_structure": "a measured one from the Crystallography Open Database"}, "values": {"band_gap_eV": 4.09, "gap_type": "direct", "valence_top_at": "zone-boundary point k = (0.5, 0, 0)", "conduction_bottom_at": "zone-boundary point k = (0.5, 0, 0)", "least_direct_gap_eV": 4.09, "sizes_of_the_largest_moments_within_atomic_spheres_μB": {"Cu": 0.74}}, "ground_state": {"method": "r²SCAN+rVV10", "program": "dft", "energy_above_hull_meV_per_atom": 246, "band_gap_eV": 1.66, "magnetic_order": "ferromagnetic", "kind_of_order_is_decided_in_this_method": false}, "notes_on_the_results": {"notes": ["Both edges belong to the minority spin.", "The conduction bands are as low at Γ, to within 0.01 eV.", "The remaining notes are on the crystal's structure and ground state.", "The magnetic order is undecided, since the lowest states are too close to rank with confidence. The spins lie 7.3 Å or more apart and hardly couple, so they would be paramagnetic at all but the lowest temperatures."]}, "run_times": {"this_property": ["HSE06 single point with band energies (74 atoms, 12 k-points, bands at 6 k-points, spin-polarised): 88 s on 32 vCPUs (Intel Xeon)."]}}